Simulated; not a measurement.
{"formula": "Sr6Si2O", "space_group": "P2_1/c", "property": "surface energy and band edges", "of": {"face": "(1 0 -1)", "termination": "Sr, with Sr at 0.14 Å and Sr at 0.84 Å beneath it as cut"}, "method": {"name": "r²SCAN on a slab, with HSE06 for the band edges that are marked so", "program": "dft", "known_error": "In our tests on ten faces, ionisation energies were on average 0.4 eV off in HSE06 and 0.8 in r²SCAN, and up to 1.1 and 1.7 too low (MgO), and seven faces' affinities 0.3 and 0.4 eV off on average, and up to 0.9 and 1.2; the surface energy is untested."}, "notes": ["The band edges are the crystal's own, and leave out the face's states in the gap.", "The cut breaks 7.6 Sr–Si (3.16 to 3.44 Å) and 2.5 Sr–O (2.59 Å) bonds per nm², for the two new faces together.", "The slab is bare and stoichiometric. A learned potential (PET-OMat) chose its cut and starting positions, from which r²SCAN relaxed it, with its middle held. A reconstruction may have been missed."], "caution": "The crystal's structure or ground state is in some doubt; see the notes after the results.", "values": {"surface_energy_J_per_m2": 0.54, "ionisation_energy_eV": 2.08, "electron_affinity_eV": 1.68, "ionisation_energy_hse06_eV": 2.15, "electron_affinity_hse06_eV": 1.57, "gap_at_face_eV": 0.27, "empty_surface_states_below_conduction_bottom_eV": 0.12, "tensile_surface_stress_averaged_over_directions_N_per_m": 1.2, "outer_atoms_move_out_from_slab_middle_A": {"Sr": 0.01}}, "structure": {"cell": {"a": 7.205, "b": 7.627, "c": 12.574, "beta": 124.84}, "sites": [["Sr", "4e", 0.1511, 0.0254, 0.2421], ["Sr", "4e", 0.2358, 0.7052, 0.0486], ["Sr", "4e", 0.3409, 0.1868, 0.0482], ["Si", "4e", 0.2692, 0.0672, 0.7503], ["O", "2a", 0, 0, 0]], "relaxed_in": "r²SCAN", "starting_structure": "a calculated one from the Alexandria database", "slab": {"atoms": 54, "thickness_A": 21.6, "surface_cell": {"a": 7.63, "b": 10.32, "gamma": 90.0}}}, "ground_state": {"method": "r²SCAN", "program": "dft", "energy_above_hull_meV_per_atom": 72, "magnetic_order": "none", "kind_of_order_is_decided_in_this_method": false}, "notes_on_the_results": {"notes": ["The remaining notes are on the crystal's structure and ground state.", "A rougher run with a net moment of 2 μB held in the primitive cell lay 6.3 meV per atom lower, so a state with moments probably lies lower.", "In r²SCAN, a gap as narrow as this crystal's is often half the real one, or less."]}, "run_times": {"this_property": ["The learned potential PET-OMat, first guess at the structure, which DFT may not use (18 atoms): 9 s on 4 vCPUs (Intel Xeon).", "The learned potential PET-OMat, screening and relaxations of candidate slabs, 3 runs (at most 128 atoms): from 60 s (1 face) to 7.5 min (13 faces) on 16 vCPUs, summing to 9.8 min.", "r²SCAN relaxation in a fixed cell, 7 runs (cell with vacuum): from 37 s (36 atoms, 9 k-points, 6 steps) to 2.7 min (108 atoms, 15 k-points, 4 steps) on 16 vCPUs, summing to 10 min.", "r²SCAN single point, 12 runs: from 7 s (18 atoms, 60 k-points) to 12 min (108 atoms, 32 k-points, cell with vacuum) on 16 vCPUs, summing to 19 min.", "r²SCAN single point with band energies, 3 runs (cell with vacuum): from 61 s (54 atoms, 12 k-points, bands at 17 k-points) to 5.6 min (108 atoms, 32 k-points, bands at 17 k-points) on 16 vCPUs (AMD EPYC), summing to 7.7 min.", "r²SCAN single point with band energies, 2 runs (18 atoms, 36 k-points, bands at 1 k-point): 21 to 23 s each on 4 vCPUs (Intel Xeon).", "HSE06 single point with band energies (18 atoms, 36 k-points, bands at 4 k-points): 55 s on 32 vCPUs (Intel Xeon).", "HSE06 single point, 3 runs (6 k-points, cell with vacuum): from 2.5 min (36 atoms) to 5.9 min (72 atoms) on 16 vCPUs, summing to 12 min.", "Together these used 16 vCPU-hours.", "These runs were for 3 cuts of its faces together."]}}